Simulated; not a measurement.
{"formula": "Zr4AuC2S", "space_group": "P-6m2", "property": "Bader charges", "method": {"name": "r²SCAN, with Bader's analysis of the density", "program": "our DFT code", "known_error": "In our tests on over 100 crystals, our DFT code's and VASP's mean charges of an element differed by 0.01 e in the median, and by about 0.3 e at most, in perchlorates, where our DFT code's match a calculation with all the electrons."}, "notes": ["Sites are numbered by element in the order of the structure's list, and are given only where an element's atoms differ by 0.05 e or more.", "A Bader charge is not an oxidation state: in a salt it's usually smaller, and in an alloy it also counts how the atoms share the space.", "Our own script averages the atoms' charges, and gives any maximum of the density on a bond between two like atoms of a non-metal or metalloid to those atoms.", "Electrons between the atoms, as in an electride, count as an atom's unless the density has a maximum there.", "The values leave out spin–orbit coupling."], "caution": "The crystal's structure or ground state is in some doubt; see the notes after the results.", "structure": {"cell": {"a": 3.388, "c": 13.114}, "sites": [["Zr", "2g", 0, 0, 0.3609], ["Zr", "2h", "1/3", "2/3", 0.1697], ["Au", "1a", 0, 0, 0], ["C", "2i", "2/3", "1/3", 0.2652], ["S", "1d", "1/3", "2/3", 0.5]], "relaxed_in": "r²SCAN", "starting_structure": "a calculated one from the Open Quantum Materials Database"}, "values": {"mean_charges_e": {"Zr": 1.78, "Au": -1.31, "C": -2.2, "S": -1.41}, "charges_of_unlike_sites_e": {"Zr1": 1.81, "Zr2": 1.76}, "mean_basin_volumes_Å3": {"Zr": 13.1, "Au": 27.1, "C": 15.0, "S": 21.0}}, "ground_state": {"method": "r²SCAN", "program": "our DFT code", "energy_above_hull_meV_per_atom": 40, "magnetic_order": "ferromagnetic", "kind_of_order_is_decided_in_this_method": false}, "notes_on_the_results": {"notes": ["The remaining notes are on the crystal's structure and ground state.", "The magnetic order is undecided, since the lowest states are too close to rank with confidence. DFT often gives a metal weak moments that the real one lacks, so this one's may not be real.", "Spin–orbit coupling takes the ground state's density of states at the Fermi level from 0.46 to 0.58 per eV per atom."]}, "run_times": {"this_property": ["Our DFT code, r²SCAN single point with Bader charges (8 atoms, 900 k-points, spin-polarised): 99 s on 4 vCPUs (AMD EPYC)."]}}